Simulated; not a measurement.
{"formula": "Rb6Cl5F", "space_group": "C2/m", "property": "relaxed structure and formation energy", "method": {"name": "r²SCAN+rVV10", "program": "dft"}, "notes": ["A learned potential took the relaxation's first steps, and DFT finished it. No distortion of lower symmetry was looked for, except any that an order of spins or orbitals brings, so the crystal may be unstable against one.", "The hull is built from a list of measured and predicted phases of these elements, in the same method. Most of those were relaxed by a learned potential and then loosely by DFT, which in a few left the potential's cell as it was.", "A label such as Rb1 counts that element's sites, in the structure's order.", "The formation energy is relative to bcc Rb, Cl₂ molecules and F₂ molecules.", "Our list of phases has no other structure of this formula, so none was compared.", "The gap of a halide in r²SCAN+rVV10 is typically 25 to 35% too narrow, by our tests."], "structure": {"cell": {"a": 7.84, "b": 13.568, "c": 7.819, "beta": 109.66}, "sites": [["Rb", "4i", 0.2733, 0, 0.7353], ["Rb", "8j", 0.2323, 0.3457, 0.7351], ["Cl", "2a", 0, 0, 0], ["Cl", "4g", 0, 0.3263, 0], ["Cl", "4h", 0, 0.1654, 0.5], ["F", "2d", 0, 0.5, 0.5]], "relaxed_in": "r²SCAN+rVV10", "before_relaxation": {"source": "a calculated one from the Alexandria database", "space_group": "C2/m", "cell": {"a": 8.007, "b": 13.864, "c": 8.019, "beta": 109.53}, "sites": [["Rb", "4i", 0.2716, 0, 0.7309], ["Rb", "8j", 0.2344, 0.3446, 0.7367], ["Cl", "2a", 0, 0, 0], ["Cl", "4g", 0, 0.3297, 0], ["Cl", "4h", 0, 0.1663, 0.5], ["F", "2d", 0, 0.5, 0.5]]}}, "values": {"formation_energy_eV_per_atom": -2.357, "energy_above_hull_meV_per_atom": 30, "cohesive_energy_eV_per_atom": 3.39, "band_gap_eV": 5.48, "gap_is_direct": true, "least_direct_gap_eV": 5.48, "density_g_per_cm3": 3.01, "volume_Å3_per_atom": 32.64, "magnetic_order": "none", "dimensions_of_bonding": 3, "is_polar": false, "nearest_neighbours_Å": {"Rb–F": 2.96, "Rb–Cl": 3.19}, "neighbours": {"Rb1": "1 F at 2.96 Å and 5 Cl (2 at 3.22, 2 at 3.24 and 1 at 3.44 Å) [RbFCl₅ octahedron, angles 85 to 95°]", "Rb2": "1 F at 2.97 Å and 5 Cl at 3.19 to 3.35 Å [RbFCl₅ octahedron, angles 85 to 95°]", "Cl1": "6 Rb (4 at 3.19 and 2 at 3.44 Å)", "Cl2": "6 Rb (2 at 3.20, 2 at 3.24 and 2 at 3.35 Å)", "Cl3": "6 Rb (2 at 3.22 and 4 at 3.23 Å)", "F": "6 Rb (2 at 2.96 and 4 at 2.97 Å)"}, "lowest_mixture_of_other_formulas": [{"formula": "RbCl", "space_group": "Pm-3m", "share_of_atoms": 0.833, "formation_energy_eV_per_atom": -2.282, "structure_is_from": "the Materials Project"}, {"formula": "RbF", "space_group": "Fm-3m", "share_of_atoms": 0.167, "formation_energy_eV_per_atom": -2.916, "structure_is_from": "the Materials Project"}], "energy_above_that_mixture_meV_per_atom": 30}, "notes_on_the_results": {"notes": ["The RbCl in the mixture lies 5 meV per atom below its usual form, which is in space group Fm-3m (COD 9009736).", "The relaxed crystal is itself among the listed phases, one from Alexandria.", "No moments survive from a start with parallel spins.", "The band gap is direct, at Γ."], "on_the_method": {"known_error": "On compounds with a large volume per atom in our tests, it missed measured formation enthalpies by 0.06 eV per atom and volumes by 1.7% on average. Its competing phases and elements may have used any of our builds. Put on one zero, their energies agreed within 0.13 meV per atom in nine of ten, but about one magnetic run in fifty ended in another state."}}, "run_times": {"relaxation_and_ground_state": ["The learned potential PET-MAD, first guess at the structure, which DFT may not use (12 atoms): 10 s on 4 vCPUs (Intel Xeon).", "r²SCAN+rVV10 single point (12 atoms, 3×3×3 k-mesh, spin-polarised): 18 s on 4 vCPUs (Intel Xeon).", "r²SCAN+rVV10 single point (12 atoms, 5×5×5 k-mesh): 10 s on 16 vCPUs (Intel Xeon).", "r²SCAN+rVV10 relaxation (12 atoms, 3×3×3 k-mesh, 5 steps): 5 s on 16 vCPUs (Intel Xeon).", "r²SCAN+rVV10 single point with band energies (12 atoms, 3×3×3 k-mesh, bands at 80 k-points): 10 s on 16 vCPUs (Intel Xeon).", "r²SCAN+rVV10 single point with band energies (12 atoms, 3×3×3 k-mesh, bands at 5 k-points): 8 s on 4 vCPUs (Intel Xeon).", "Together these used 9.1 vCPU-minutes."]}}